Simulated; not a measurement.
{"property": "binding energies and charge levels of a defect pair", "host": "β-Ga₂O₃", "formula": "Ga2O3", "space_group": "C2/m", "defect": "Li on a site of Ga next to Zn on a site of Ga", "symbol": "Li_Ga–Zn_Ga", "method": "The defects' values and the gaps are calculated by DFT, and not measured. The main ones are the hybrid HSE06's, with PBE0's and r²SCAN's beside them where those were obtained. The program is the DFT code (and for some runs version 0.2.0), a plane-wave PAW code, at 420 eV, with one mean-value k-point in each supercell. In every functional the cell is held at r²SCAN's lattice, and the host's sites and the distances between them are r²SCAN's. At each charge r²SCAN relaxed many starts in the small cell (sites, bonds made or broken, spins and random moves), and the best of those in the main cell. HSE06 then relaxed the best few at the charges that might be stable, with further starts where a carrier might settle on one atom. PBE0, whose gap is wider, relaxed HSE06's lowest states again. Charged cells have Kumagai and Oba's correction (Phys. Rev. B 89, 195205), by our own code, with the static permittivity. Band edges are the perfect crystal's in the same functional, a hybrid's from a coarse mesh plus r²SCAN's change to a fine one, and they aren't shifted to the measured gap. As a check of the size, r²SCAN's lowest structures were relaxed again in the large cell. There is no spin–orbit coupling, dispersion term or vibrational energy. Each run's spin is collinear and fixed. Open shells with no net spin were tried only on dangling bonds in a covalent crystal, or where some moments had turned over by themselves. Holes on separate anions were mostly tried only with parallel spins, so their net spin is undecided.", "known_error": "Against 60 measured levels of pairs, most of them in Si and none a deep one in an oxide, this method's HSE06 missed by 0.09 eV on average and by at most 0.42, so close levels or spins may be in the wrong order, and 14 of the 60 came out metastable or at or beyond a band's edge. Against 18 measured binding energies HSE06 missed by 0.21 eV on average and by at most 0.74, nearly always binding too strongly. Other functionals' values weren't checked against measurements. Levels in wide-gap oxides and nitrides are probably less sure, since they move with the share of exact exchange. The large cell moved about 95% of r²SCAN's levels and bindings by 0.09 eV or less, though it tends to move a layered host's further. Searching 61 defects again, with three times the random moves, found a lower state in HSE06 for 5 of them, by 0.2 to 0.5 eV, and at 7 of 183 stable charges.", "definitions": "The two parts are nearest neighbours of their kinds of site, and an interstitial lies beside its partner or on an atom beside it. A binding energy is the separate parts' energy less the pair's, so it's positive where they attract. At a fixed charge the parts share it in the cheapest way that their counted states allow, which may leave a hole (h⁺) or an electron (e⁻) to the crystal. At a given Fermi level each has its own stable charge, and electrons come and go at that level. A neutral defect is the lowest of its neutral state and its charged ones with their carriers given to the crystal, at the band's edge or self-trapped. Each charge has the lowest sites, shape and spin that were found for it, so a level may join states on unlike sites. Levels are thermodynamic. Stable charges, structures and unlabelled values are HSE06's. A level at or just beyond an edge is of a localised state, and may lie inside the real gap, above all where HSE06's is too narrow. Another functional's values are for the same charges, from its own valence band, and may lie outside its own gap. They're left out where no such state was obtained in it, or its lowest isn't counted. A state isn't counted if a carrier has over 30% of its weight spread on the far half of the atoms, so shallow, hydrogen-like levels are missing, and such a donor or acceptor shows as charged across the gap. Nor is one in which the host breaks down at an extreme charge, by joining its anions with more holes than the parts bring or by further atoms leaving their sites, though most that have a milder charge's shape do count, as do most pairs with v_O at +2. Such states weren't searched in full. A state's energy is its cell's less the perfect cell's, with its electrons exchanged at the valence band's top and no reservoir for its atoms. Its nearest atoms are in Å from its middle. An atom's moment is the spin in its share of the cell, which can be a neighbour's dangling bond's. A small v is a vacancy.", "notes_with_values_in_HSE06_unless_they_name_another_method": ["Some of these results are doubtful; see the notes after them."], "band_gap_eV": {"HSE06": 4.18, "PBE0": 4.9, "r2SCAN": 3.03}, "binding_energies": {"at_fixed_charge": [{"reaction": "Li_Ga(+1) + Zn_Ga(0) → Li_Ga–Zn_Ga(+1)", "binding_eV": {"HSE06": 1.07, "PBE0": 1.06, "r2SCAN": 0.55, "r2SCAN_in_the_large_cell": 0.54}}, {"reaction": "Li_Ga(+1) + Zn_Ga(-1) → Li_Ga–Zn_Ga(0)", "binding_eV": {"HSE06": 0.94, "PBE0": 0.93, "r2SCAN": 0.67, "r2SCAN_in_the_large_cell": 0.68}}, {"reaction": "Li_Ga(0) + Zn_Ga(-1) → Li_Ga–Zn_Ga(-1)", "binding_eV": {"HSE06": 0.37, "PBE0": 0.36, "r2SCAN": 0.35, "r2SCAN_in_the_large_cell": 0.37}}, {"reaction": "Li_Ga(-1) + Zn_Ga(-1) → Li_Ga–Zn_Ga(-2)", "binding_eV": {"HSE06": -0.13, "PBE0": -0.13, "r2SCAN": -0.09, "r2SCAN_in_the_large_cell": -0.09}}, {"reaction": "Li_Ga(-2) + Zn_Ga(-1) → Li_Ga–Zn_Ga(-3)", "binding_eV": {"HSE06": -0.81, "PBE0": -0.81, "r2SCAN": -0.79, "r2SCAN_in_the_large_cell": -0.79}}], "by_fermi_level_in_HSE06": [{"fermi_level": "the host's own trapped hole's", "reaction": "Li_Ga(+1) + Zn_Ga(+1) + e⁻ → Li_Ga–Zn_Ga(+1)", "binding_eV": {"HSE06": 0.64}}, {"fermi_level": "mid-gap", "reaction": "Li_Ga(-2) + Zn_Ga(-1) → Li_Ga–Zn_Ga(-2) + e⁻", "binding_eV": {"HSE06": -0.61}}, {"fermi_level": "the conduction band's bottom", "reaction": "Li_Ga(-2) + Zn_Ga(-1) → Li_Ga–Zn_Ga(-3)", "binding_eV": {"HSE06": -0.81}}], "between_neutral_defects_in_HSE06": {"binding_eV": {"HSE06": 1.01}, "with_their_carriers_in_the_crystal": []}, "further_apart_in_r2SCAN": {"charge": -3, "about": "Some pairings beyond nearest neighbours, on the nearest pair's kinds of site, each relaxed once at its spin, with no search. A negative energy means that it's bound more strongly.", "pairings": [{"sites_apart_Å": 4.47, "energy_above_the_nearest_pair_eV": {"r2SCAN": -0.18}}]}}, "stable_charges_in_HSE06": [1, 0, -1, -2, -3], "charge_transition_levels": [{"transition": "(+1/0)", "above_valence_band_eV": {"HSE06": 1.11, "PBE0": 1.5, "r2SCAN": 0.28, "r2SCAN_in_the_large_cell": 0.28}, "below_conduction_band_in_HSE06_eV": 3.08}, {"transition": "(0/-1)", "above_valence_band_eV": {"HSE06": 1.62, "PBE0": 2.01, "r2SCAN": 0.56, "r2SCAN_in_the_large_cell": 0.57}, "below_conduction_band_in_HSE06_eV": 2.56}, {"transition": "(-1/-2)", "above_valence_band_eV": {"HSE06": 1.84, "PBE0": 2.21, "r2SCAN": 1.05, "r2SCAN_in_the_large_cell": 1.08}, "below_conduction_band_in_HSE06_eV": 2.35}, {"transition": "(-2/-3)", "above_valence_band_eV": {"HSE06": 2.29, "PBE0": 2.68, "r2SCAN": 1.54, "r2SCAN_in_the_large_cell": 1.54}, "below_conduction_band_in_HSE06_eV": 1.89}], "parts_alone": {"Li_Ga": {"stable_charges_in_HSE06": [1, 0, -1, -2], "charge_transition_levels": [{"transition": "(+1/0)", "above_valence_band_eV": {"HSE06": 1.05, "PBE0": 1.44, "r2SCAN": 0.24, "r2SCAN_in_the_large_cell": 0.26}, "below_conduction_band_in_HSE06_eV": 3.13}, {"transition": "(0/-1)", "above_valence_band_eV": {"HSE06": 1.34, "PBE0": 1.73, "r2SCAN": 0.61, "r2SCAN_in_the_large_cell": 0.62}, "below_conduction_band_in_HSE06_eV": 2.84}, {"transition": "(-1/-2)", "above_valence_band_eV": {"HSE06": 1.61, "PBE0": 2.0, "r2SCAN": 0.84, "r2SCAN_in_the_large_cell": 0.84}, "below_conduction_band_in_HSE06_eV": 2.57}]}, "Zn_Ga": {"stable_charges_in_HSE06": [1, 0, -1], "charge_transition_levels": [{"transition": "(+1/0)", "above_valence_band_eV": {"HSE06": 0.67, "PBE0": 1.05, "r2SCAN": -0.02, "r2SCAN_in_the_large_cell": -0.01}, "below_conduction_band_in_HSE06_eV": 3.51}, {"transition": "(0/-1)", "above_valence_band_eV": {"HSE06": 0.98, "PBE0": 1.36, "r2SCAN": 0.4, "r2SCAN_in_the_large_cell": 0.41}, "below_conduction_band_in_HSE06_eV": 3.21}]}}, "states": [{"method": "HSE06", "charge": 1, "stable_for_fermi_levels_eV": [0.0, 1.11], "net_spin_μB": 2, "structure": "One Li lies on a 4-fold site of Ga, with 4 O at 1.82 to 2.01 Å. One Zn lies on a 4-fold site of Ga, with 4 O at 1.86 to 2.14 Å. Those two atoms are 3.45 Å apart. Of the host's other atoms, these have drawn together: O–O from 2.81 to 1.46 Å. Its largest moments, in μB, are 0.93 on O, 0.62 on O and 0.35 on O.", "energy_eV": {"HSE06": 4049.321}, "of_which_Kumagai_Oba_correction_eV": 0.011, "nearest_atoms": ["Li -0.78 -0.02 -1.54", "Zn 0.78 0.02 1.54", "O -2.20 -0.05 -0.40", "O 1.09 -0.05 3.37", "O 0.25 1.51 -1.24", "O 2.15 -0.05 0.20", "O -0.29 1.55 0.97", "O -1.04 -0.04 -3.49", "O 0.15 -1.64 -0.81", "O -0.17 -1.65 0.61"], "next_state_found": {"method": "HSE06", "higher_by_eV": {"HSE06": 0.86}, "net_spin_μB": 4, "structure": "One Li lies on a 4-fold site of Ga, with 4 O at 1.82 to 1.96 Å. One Zn lies on a 4-fold site of Ga, with 4 O at 1.89 to 1.98 Å. Those two atoms are 3.26 Å apart. Its largest moments, in μB, are 0.93 on O, 0.88 on O, 0.68 on O, 0.68 on O, 0.30 on O and 0.30 on O."}}, {"method": "HSE06", "charge": 0, "stable_for_fermi_levels_eV": [1.11, 1.62], "net_spin_μB": 1, "structure": "One Li lies on a 4-fold site of Ga, with 4 O at 1.85 to 2.12 Å. One Zn lies on a 4-fold site of Ga, with 4 O at 1.87 to 2.13 Å. Those two atoms are 3.63 Å apart. Of the host's other atoms, these have drawn together: O–O from 2.81 to 1.46 Å. Its largest moments, in μB, are 0.65 on O and 0.32 on O.", "energy_eV": {"HSE06": 4050.429}, "of_which_Kumagai_Oba_correction_eV": 0, "nearest_atoms": ["Li -0.82 -0.02 -1.62", "Zn 0.82 0.02 1.62", "O -1.09 -0.04 -3.45", "O -2.15 -0.06 -0.32", "O 1.13 -0.05 3.46", "O 2.19 -0.06 0.29", "O 0.29 1.49 -1.17", "O -0.25 1.54 1.05", "O 0.20 -1.64 -0.72", "O -0.12 -1.66 0.70"], "next_state_found": {"method": "HSE06", "higher_by_eV": {"HSE06": 0.35}, "net_spin_μB": 3, "structure": "One Li lies on a 4-fold site of Ga, with 4 O at 1.82 to 1.99 Å. One Zn lies on a 4-fold site of Ga, with 4 O at 1.89 to 1.96 Å. Those two atoms are 3.40 Å apart. Its largest moments, in μB, are 0.93 on O, 0.62 on O, 0.62 on O, 0.35 on O and 0.35 on O."}}, {"method": "HSE06", "charge": -1, "stable_for_fermi_levels_eV": [1.62, 1.84], "net_spin_μB": 0, "structure": "One Li lies on a 4-fold site of Ga, with 4 O at 1.84 to 2.15 Å. One Zn lies on a 4-fold site of Ga, with 4 O at 1.89 to 2.15 Å. Those two atoms are 3.60 Å apart. Of the host's other atoms, these have drawn together: O–O from 2.81 to 1.46 Å.", "energy_eV": {"HSE06": 4052.052}, "of_which_Kumagai_Oba_correction_eV": 0.269, "nearest_atoms": ["Li -0.78 0.00 -1.62", "Zn 0.78 0.00 1.62", "O 0.35 -1.43 -1.35", "O -1.16 0.09 -3.46", "O 1.14 0.10 3.48", "O -0.35 -1.50 1.39", "O -2.15 0.11 -0.30", "O 2.16 0.11 0.30", "O -0.15 1.71 0.71", "O 0.18 1.69 -0.71"], "next_state_found": {"method": "HSE06", "higher_by_eV": {"HSE06": 0.11}, "net_spin_μB": 2, "structure": "One Li lies on a 4-fold site of Ga, with 4 O at 1.86 to 1.95 Å. One Zn lies on a 4-fold site of Ga, with 4 O at 1.90 to 1.96 Å. Those two atoms are 3.59 Å apart. Its largest moments, in μB, are 0.65 on O, 0.65 on O, 0.32 on O and 0.32 on O."}}, {"method": "HSE06", "charge": -2, "stable_for_fermi_levels_eV": [1.84, 2.29], "net_spin_μB": 1, "structure": "One Zn lies on a 4-fold site of Ga, with 4 O at 1.90 to 1.98 Å. One Li lies on a 6-fold site of Ga, with 6 O at 1.99 to 2.28 Å. Those two atoms are 3.53 Å apart. Its largest moments, in μB, are 0.86 on O.", "energy_eV": {"HSE06": 4053.889}, "of_which_Kumagai_Oba_correction_eV": 0.806, "nearest_atoms": ["Zn 1.56 0.78 0.28", "Li -1.56 -0.78 -0.28", "O 2.01 0.73 2.13", "O 0.47 2.32 -0.04", "O 2.92 0.74 -1.11", "O 0.50 -0.85 -0.06", "O -1.87 0.83 0.85", "O -1.85 -2.40 0.86", "O -3.37 -0.79 -1.14", "O -1.26 0.88 -1.81", "O -1.26 -2.46 -1.80"], "next_state_found": {"method": "HSE06", "higher_by_eV": {"HSE06": 0.04}, "net_spin_μB": 1, "structure": "One Zn lies on a 6-fold site of Ga, with 6 O at 2.01 to 2.24 Å. One Li lies on a 4-fold site of Ga, with 4 O at 1.86 to 1.94 Å. Those two atoms are 3.50 Å apart. Its largest moments, in μB, are 0.88 on O."}}, {"method": "HSE06", "charge": -3, "stable_for_fermi_levels_eV": [2.29, 4.18], "net_spin_μB": 0, "structure": "One Li lies on a 6-fold site of Ga, with 6 O at 1.98 to 2.33 Å. One Zn lies on a 4-fold site of Ga, with 4 O at 1.90 to 1.95 Å. Those two atoms are 3.43 Å apart.", "energy_eV": {"HSE06": 4056.181}, "of_which_Kumagai_Oba_correction_eV": 1.674, "nearest_atoms": ["Li 0.75 -0.73 -1.36", "Zn -0.75 0.73 1.36", "O 0.64 0.89 0.07", "O -1.83 -0.86 1.12", "O -0.31 0.74 3.24", "O -1.84 2.32 1.10", "O -1.21 -0.78 -1.68", "O 1.25 0.86 -2.56", "O 1.21 -2.39 -2.51", "O 2.70 -0.80 -0.51", "O 0.57 -2.47 0.18"], "next_state_found": {"method": "HSE06", "higher_by_eV": {"HSE06": 0.03}, "net_spin_μB": 0, "structure": "One Li lies on a 6-fold site of Ga, with 6 O at 2.01 to 2.33 Å. One Zn lies on a 4-fold site of Ga, with 4 O at 1.90 to 1.96 Å. Those two atoms are 3.08 Å apart."}}], "search": {"charges_tried": [-5, -4, -3, -2, -1, 0, 1, 2], "r2SCAN_relaxations_in_the_small_cell": 500, "r2SCAN_relaxations_in_the_main_cell": 52, "HSE06_relaxations": 41}, "host_crystal": {"lattice": "relaxed in r²SCAN", "primitive_cell_Å": ["0.0000 3.0389 0.0000", "-1.3883 0.0000 5.6397", "6.1273 -1.5195 0.0024"], "atoms_Å": ["Ga 0.7000 0.0000 1.6630", "Ga 4.0390 1.5195 3.9792", "Ga 3.9246 0.0000 1.0480", "Ga 0.8144 1.5195 4.5941", "O 1.1667 0.0000 3.4363", "O 3.5723 1.5195 2.2059", "O 2.0360 0.0000 0.3591", "O 2.7030 1.5195 5.2830", "O 5.0319 0.0000 4.2674", "O -0.2929 1.5195 1.3748"], "static_permittivity_in_r2SCAN_xx_yy_zz": [10.2, 10.4, 12.2], "supercells": {"small": {"atoms": 80, "nearest_image_Å": 9.5}, "main": {"atoms": 170, "nearest_image_Å": 12.6, "matrix": [[-2, -2, -1], [-4, 1, 0], [1, -1, -2]], "k_point": [0.23, -0.188, -0.083]}, "large": {"atoms": 340, "nearest_image_Å": 16.3}}}, "notes_on_the_results": {"notes_with_values_in_HSE06_unless_they_name_another_method": ["Li_Ga–Zn_Ga(+1) has more bonds between the host's anions than at -3, so its further holes may be held by the rearranged host as much as by the defect.", "Li_Ga–Zn_Ga(+1) has a state in which atoms of the host have joined or left their sites to take the further holes, which isn't counted. It would lie under the less positive charges for a Fermi level below 1.43 eV. The state that is given lies 0.32 eV above it.", "Li_Ga–Zn_Ga(+2) has a state in which atoms of the host have joined or left their sites to take the further holes, which isn't counted. It would lie under the less positive charges for a Fermi level below 1.13 eV.", "Li_Ga(+1) has another spin within 0.1 eV, so its spin is undecided.", "Li_Ga(+2) has a state in which atoms of the host have joined or left their sites to take the further holes, which isn't counted. It would lie under the less positive charges for a Fermi level below 1.05 eV.", "In HSE06 the host traps a hole by itself, 0.24 eV from the band's edge, so a further one that a defect holds no more than 0.05 eV deeper isn't counted."]}, "run_times": ["search of many r²SCAN relaxations, four at a time, in the small cell, 11 runs (80 atoms): 625 to 2,566 s each on 16 vCPUs (AMD EPYC).", "r²SCAN relaxation, in the main cell, 54 runs: 52 to 431 s each on 8 vCPUs (AMD EPYC, Intel Xeon).", "HSE06 band edges, in the primitive cell (10 atoms): 16 s on 32 vCPUs (AMD EPYC).", "r²SCAN band edges, in the primitive cell, 2 runs (10 atoms): 4 to 44 s each on 32 vCPUs (AMD EPYC).", "HSE06 relaxation, in the main cell, 42 runs: 6 to 26 s each on one H100.", "r²SCAN relaxation, in the large cell: 58 s on 32 vCPUs (AMD EPYC).", "r²SCAN relaxation, in the large cell, 6 runs: 6 to 14 s each on one H100.", "PBE0 relaxation, in the main cell, 7 runs: 6 to 13 s each on one H100.", "PBE0 band edges, in the primitive cell (10 atoms): 13 s on 32 vCPUs (AMD EPYC)."]}